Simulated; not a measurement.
{"formula": "AlAs", "space_group": "F-43m", "property": "a dopant's or impurity's charge states, levels and formation energy", "of": {"defect": "interstitial Mg"}, "series": ["Guests between the atoms in AlAs (F-43m)", "Mg between the atoms in different crystals"], "results": {"r²SCAN": {"method": {"name": "r²SCAN supercell at one k-point, searched from several starting structures in PBEsol, corrected for its size, and set against HSE06's band edges, with the energies of the states that are stable or nearly so from a larger supercell of 128 atoms", "program": "VASP 6.6.1 for the supercells and the alignment of the band edges, and our DFT code for the host's permittivities, gap in HSE06 and competing phases, with our own scripts for the search, the relaxations and the size correction", "known_error": "As it's run here, against 10 measured levels of interstitials (all in Si or Ge), this method was 0.08 eV off on average, or 7% of the gap (18% at worst), where guessing mid-gap is 27% off. Any that it didn't find in the gap (2) count as at its edge. That passed our mark. The tests of the method as it's run here weren't blind: the calculation, and our rules for which values count, were refined after results on those cases had been seen, though nothing was fitted to them. Formation energies were checked only for 8 interstitial 3d metals in Si, and were 0.43 eV (16%) from measured ones on average, and mostly too low.", "formation_energies": "They are VASP's, all raised by 0.01 eV, which is our DFT code's difference from it on single points at a charge of +2, each with its own elements. That is because VASP's PAW files here are lighter."}, "values": {"host_band_gap_in_HSE06_eV": 2.09, "stable_charges": [2, 0], "further_charges_may_be_stable": true, "transition_levels": [{"charges": "+2/0", "above_valence_band_eV": 1.75, "below_conduction_band_eV": 0.34}], "formation_energy_with_fermi_level_at_valence_band_top_eV": {"+2": -0.44, "+1": 1.62, "0": 3.05}, "formation_energy_with_fermi_level_in_mid_gap_eV": 1.65, "growth_for_these_energies": {"favours_the_defect": "most", "chemical_potentials_from_elements_at_0_K_eV": {"Mg": -0.49}, "in_equilibrium_with": ["elemental Al", "solid Mg₃As₂ from the Materials Project"]}}, "bader_charges": {"method": "Bader's partition of r²SCAN's density in our DFT code, on VASP's structures and spins, in units of e. They are usually much smaller than formal charges.", "by_the_cell's_charge": {"+2": {"guest": 1.63, "nearest_neighbours": [{"element": "Al", "count": 6, "mean_charge": 2.08, "in_the_perfect_crystal": 2.11}, {"element": "As", "count": 4, "mean_charge": -2.17, "in_the_perfect_crystal": -2.11}]}, "0": {"guest": 1.58, "nearest_neighbours": [{"element": "Al", "count": 1, "mean_charge": 0.75, "in_the_perfect_crystal": 2.11}, {"element": "As", "count": 4, "mean_charge": -2.16, "in_the_perfect_crystal": -2.11}]}}}, "second_code": {"method": "Our DFT code repeated the stable states in r²SCAN as single points on VASP's structures and spins, with its own PAW files and its own energies of the elements. It then searched each for a lower electronic state, with the spin free and the atoms held. The structures, the band edges, any change in a larger supercell and any hydrogen-like estimate are taken from the first calculation, so those aren't checked.", "levels_above_valence_band": {"(+2/0)": {"VASP_eV": 1.75, "dft_eV": 1.76, "difference_as_percent_of_the_gap": 0.6}}, "formation_energy_from_the_elements_in_mid_gap": {"VASP_eV": 1.15, "dft_eV": 1.16, "difference_as_percent": 0.4}, "search_by_charge": {"+2": "It found no state more than 0.05 eV lower.", "0": "It found no state more than 0.05 eV lower."}}}, "HSE06": {"method": {"name": "HSE06 supercell at one k-point, with the atoms relaxed from where r²SCAN left them after a search in PBEsol, and corrected for its size, with r²SCAN's changes of energy in a larger supercell of 128 atoms", "program": "Our DFT code, after the semilocal runs in VASP 6.6.1, with our own scripts for the search, the relaxations and the size correction", "known_error": "As it's run here, against 9 measured levels of interstitials (all in Si or Ge), this method was 0.13 eV off on average, or 12% of the gap (28% at worst), where guessing mid-gap is 26% off. Any that it didn't find in the gap (2) count as at its edge. That missed our pass mark, since it lacked over a fifth of the levels. It gave no value for 1 more. The tests of the method as it's run here weren't blind: the calculation, and our rules for which values count, were refined after results on those cases had been seen, though nothing was fitted to them."}, "values": {"host_band_gap_eV": 2.09, "stable_charges": [2, 0], "further_charges_may_be_stable": true, "transition_levels": [{"charges": "+2/0", "above_valence_band_eV": 1.72, "below_conduction_band_eV": 0.37}]}}, "DD-RSH-CAM": {"method": {"name": "DD-RSH-CAM supercell at one k-point, with the atoms relaxed from where r²SCAN left them after a search in PBEsol, and corrected for its size, with r²SCAN's changes of energy in a larger supercell of 128 atoms", "program": "Our DFT code, after the semilocal runs in VASP 6.6.1, with our own scripts for the search, the relaxations and the size correction", "known_error": "As it's run here, against 9 measured levels of interstitials (all in Si or Ge), this method was 0.23 eV off on average, or 20% of the gap (54% at worst), and mostly too high, where guessing mid-gap is 26% off. Any that it didn't find in the gap (2) count as at its edge. That missed our pass mark, since it lacked over a fifth of the levels. It gave no value for 1 more. The tests of the method as it's run here weren't blind: the calculation, and our rules for which values count, were refined after results on those cases had been seen, though nothing was fitted to them."}, "values": {"host_band_gap_eV": 2.23, "stable_charges": [2, 0], "further_charges_may_be_stable": true, "transition_levels": [{"charges": "+2/0", "above_valence_band_eV": 1.78, "below_conduction_band_eV": 0.45}]}}}, "agreement": "The functionals r²SCAN, HSE06 and DD-RSH-CAM agree that this defect can turn positive (a donor level), and that it is stable at a charge of +2 and 0. A level counts here however deep it is, and needn't dope the crystal. Further charges may be stable in each. The one level that can be compared is (+2/0): r²SCAN, HSE06 and DD-RSH-CAM put it 84%, 82% and 80% of the way up their gaps, and differ by 4% of the gap. These results aren't independent: the hybrids start from r²SCAN's structures and spins, or from each other's, and try no other charge, and r²SCAN takes HSE06's band edges.", "formation_energy_from_the_elements_in_mid_gap": {"about": "The guest comes from its element at 0 K, and any atom that it replaces returns to its own, so no compound limits their chemical potentials. The Fermi level is in the middle of HSE06's gap, and each method has its own lowest charge there. The elements have r²SCAN's structures and magnetic orders in each method, but for weak moments and moves worth under 0.05 eV, and any change that r²SCAN found in a larger supercell is added in each. Unless it's noted otherwise, the r²SCAN and rev-vdW-DF2 values are VASP's, shifted by our DFT code's difference from it on single points in r²SCAN. The HSE06 value comes from the same code and supercells as its levels, with no dispersion forces. The rev-vdW-DF2 value comes from single points in VASP on r²SCAN's structures and spins, at each charge within 0.5 eV of the lowest in r²SCAN. HSE06's and rev-vdW-DF2's formation energies haven't been checked against measurements.", "r²SCAN": {"program": "VASP, shifted towards our DFT code", "charge": 2, "energy_eV": 1.16}, "HSE06": {"program": "our DFT code", "charge": 2, "energy_eV": 1.21, "by_charge_with_fermi_level_at_valence_band_top_eV": {"+2": -0.88, "0": 2.56}}, "rev-vdW-DF2": {"program": "VASP, shifted towards our DFT code", "charge": 2, "energy_eV": 1.26}, "agreement": {"on_the_sign": "they agree", "spread_eV": 0.1, "spread_as_percent_of_the_mean_size": 8}}, "explaining_quantities": {"about": "These are for the first supercell, and the charges that came out stable, except those whose energy is only an estimate. Each functional relaxes from the last one's structure, and stops once it's predicted to gain under 8 meV more (16 in r²SCAN, after its first step), so distances may be a few hundredths of an Å off its own minimum, or still the last one's. One k-point can split bonds that should be equal, by as much as 6% for a soft centre in a narrow gap, and so a splitting of that size doesn't show a real distortion. A guest's move off its site may be false too. Orbitals are Kohn–Sham ones at the supercell's one k-point, which misses the band edges, and count from that functional's own valence-band top with no correction for the cell's charge, so they aren't transition levels. The nearest atoms needn't all be bonded.", "host_band_edges_on_r²SCAN's_structure_with_the_mean_potentials_aligned": {"r²SCAN": {"valence_band_top_eV": 0.0, "conduction_band_bottom_eV": 1.81}, "HSE06": {"valence_band_top_eV": -0.24, "conduction_band_bottom_eV": 1.85}}, "host_static_permittivity_in_r²SCAN_principal_values": [10.2, 10.2, 10.2], "r²SCAN": {"moments_and_shares": "within VASP's atomic spheres", "by_charge": {"+2": {"nearest_atoms_Å": {"As": [2.5, 2.5, 2.51, 2.51], "Al": [2.96, 2.97, 2.97, 2.97, 2.97, 2.98]}, "largest_move_of_a_host_atom_Å": 0.13, "the_cell's_moment_μB": 0, "highest_filled_orbital": {"eV": -0.2, "percent_on_the_guest": 0}, "lowest_empty_orbital": {"eV": 2.08, "percent_on_the_guest": 9}}, "0": {"nearest_atoms_Å": {"As": [2.4, 2.66, 2.68, 2.7], "Al": [2.61]}, "largest_move_of_a_host_atom_Å": 2.13, "the_cell's_moment_μB": 0, "highest_filled_orbital": {"eV": 1.02, "percent_on_the_guest": 1}, "lowest_empty_orbital": {"eV": 2.29, "percent_on_the_guest": 1}}}}, "HSE06": {"moments_and_shares": "Hirshfeld's and Voronoi's, in our DFT code", "by_charge": {"+2": {"nearest_atoms_Å": {"As": [2.52, 2.52, 2.53, 2.53], "Al": [2.95, 2.96, 2.96, 2.96, 2.96, 2.97]}, "largest_move_of_a_host_atom_Å": 0.12, "the_cell's_moment_μB": 0, "highest_filled_orbital": {"eV": -0.24, "percent_on_the_guest": 0}, "lowest_empty_orbital": {"eV": 2.38, "percent_on_the_guest": 7}}, "0": {"nearest_atoms_Å": {"As": [2.41, 2.67, 2.68, 2.7], "Al": [2.62]}, "largest_move_of_a_host_atom_Å": 2.12, "the_cell's_moment_μB": 0, "highest_filled_orbital": {"eV": 1.09, "percent_on_the_guest": 2}, "lowest_empty_orbital": {"eV": 2.6, "percent_on_the_guest": 2}}}}, "DD-RSH-CAM": {"moments_and_shares": "Hirshfeld's and Voronoi's, in our DFT code", "by_charge": {"+2": {"nearest_atoms_Å": {"As": [2.52, 2.52, 2.53, 2.54], "Al": [2.94, 2.95, 2.95, 2.96, 2.96, 2.97]}, "largest_move_of_a_host_atom_Å": 0.12, "the_cell's_moment_μB": 0, "highest_filled_orbital": {"eV": -0.25, "percent_on_the_guest": 0}, "lowest_empty_orbital": {"eV": 2.51, "percent_on_the_guest": 7}}, "0": {"nearest_atoms_Å": {"As": [2.42, 2.67, 2.68, 2.7], "Al": [2.62]}, "largest_move_of_a_host_atom_Å": 2.13, "the_cell's_moment_μB": 0, "highest_filled_orbital": {"eV": 1.07, "percent_on_the_guest": 2}, "lowest_empty_orbital": {"eV": 2.75, "percent_on_the_guest": 2}}}}}, "structure": {"host": {"relaxed_in": "r²SCAN", "relaxed_by": "our DFT code", "cell": {"a": 5.679}, "sites": [["Al", "4a", 0, 0, 0], ["As", "4c", 0.25, 0.25, 0.25]], "starting_structure": "a measured one from the Crystallography Open Database"}, "defect_in_r²SCAN": {"supercell_vectors_Å": [[-8.518, 0.0, 8.518], [0.0, 8.518, 8.518], [-8.518, 8.518, 0.0]], "the_16_nearest_atoms_from_the_guest_by_charge_Å": {"+2": [["As", 1.44, 1.45, -1.44], ["As", -1.44, 1.45, 1.44], ["As", -1.45, -1.44, -1.46], ["As", 1.45, -1.44, 1.45], ["Al", 0.0, -2.96, 0.0], ["Al", 0.01, 0.01, 2.97], ["Al", 2.97, 0.01, 0.01], ["Al", -2.97, 0.01, -0.01], ["Al", -0.01, 0.01, -2.97], ["Al", 0.0, 2.98, 0.0], ["As", 1.44, -4.27, -1.44], ["As", -1.44, -4.27, 1.43], ["As", -4.27, -1.42, 1.43], ["As", 1.43, -1.42, -4.28], ["As", -1.43, -1.43, 4.28], ["As", 4.28, -1.43, -1.44]], "0": [["As", 1.37, 1.46, 1.33], ["Al", -1.52, -1.45, -1.54], ["As", -1.76, -1.65, 1.11], ["As", 1.14, -1.64, -1.78], ["As", -1.69, 1.24, -1.71], ["Al", 2.61, -0.18, 2.58], ["Al", -0.28, 2.7, 2.56], ["Al", 2.59, 2.7, -0.32], ["Al", -0.3, -3.05, 2.51], ["Al", 2.54, -3.05, -0.33], ["Al", -3.16, -0.19, 2.51], ["Al", 2.54, -0.19, -3.18], ["Al", -3.13, 2.63, -0.32], ["Al", -0.29, 2.63, -3.16], ["As", 1.12, -1.6, 3.91], ["As", 3.94, -1.6, 1.09]]}}}, "notes": {"on all the methods": ["Charges from +2 to 0 were calculated, in a supercell of 54 atoms whose images lie 12.0 Å apart. There, at one mean-value k-point, away from Γ, VASP relaxed 50 defect structures with PBEsol, and then, with r²SCAN, the best at each charge that the defect held. A relaxation stops, often at its first step in the second functional, once it is predicted to gain under 4 meV more in the first or 8 meV in the second (16 after its first step), and that gain is counted. One that runs out of steps may have up to 50 meV left. The size correction (after Kumagai and Oba) uses a static permittivity of 10.3. Of the structures in PBEsol, 36 began from random places, at charges of +2, +1 and 0, and nine of these came to no usable end. Where PBEsol left other forms near the best there, the lowest few were relaxed in r²SCAN too. Last, three in PBEsol began from the best structure of a nearby charge. That stage, with its finds carried to nearby charges, lowered the first supercell's own state by 0.75 eV at 0.", "No run was made at a negative charge, since the search stops where PBEsol shows no level of the defect's own for more electrons, so such a state isn't ruled out.", "Only its likeliest places and some random ones were calculated, so a lower one may have been missed.", "A guest that takes a host atom's site, and leaves that atom between the others, can count as this defect too, but the search often misses such forms. The values aren't compared with those of the two as separate defects, which may cost less.", "At a charge of 0 it has in effect taken one Al's site in the first supercell, so the atom without a site is the host's.", "Only the nearest neighbours are listed, so longer bonds may be left out.", "Every value leaves out spin–orbit coupling, which in r²SCAN narrows the host's gap by 0.09 eV (5%).", "The host was relaxed with its symmetry kept. On a coarser k-mesh that both codes took, VASP's gap with the supercell's PAW files differs from our DFT code's in HSE06 by +0.011 eV (+0.5%), and in DD-RSH-CAM by +0.055 eV (+2.5%). The conduction-band bottom is set by our DFT code's gap, so depths below it from VASP's cells would change by as much against VASP's own.", "DD-RSH-CAM's share of exact exchange comes from the electronic permittivity in r²SCAN, and wasn't made self-consistent. Fitted to the screening in the random-phase approximation on r²SCAN's bands, its inverse range is 1.19 Å⁻¹.", "The search can still miss a lower structure. In 91 settled defects of a random sample, twelve further random starting structures at each charge that they held lowered the least energy at some Fermi level by over 0.1 eV in 11, in r²SCAN's first supercell. The median of those falls was 0.4 eV (17% of the gap), and the largest 1.9 eV. Counting unstable charges too, 27 of 424 states fell by over 0.1 eV. This record's values include no such further random structures.", "To scale any error here, 0.1 eV is 4.8% of this crystal's gap in HSE06. The tests and other runs of ours that the methods' notes cite mostly used earlier builds of the programs."], "on r²SCAN": ["Aligned by the mean electrostatic potential, HSE06's valence-band top lies 0.24 eV below r²SCAN's, and its conduction-band bottom 0.05 eV above r²SCAN's, whose gap is 1.81 eV with the supercell's settings. Unless it is said below, a deep level stays put while those edges move, so its depth changes by that edge's shift.", "With r²SCAN, VASP also relaxed the states that are stable or nearly so in a larger supercell, of 128 atoms whose images lie 16.1 Å apart, and corrected them likewise. That changed their energies by −0.06 eV at +2, −0.09 eV at +1 and −0.09 eV at 0. The results include those changes, while the structures and the relaxation that follows a capture are the first cell's. Any other charge takes the change of the nearest one that was repeated. Counting from the valence-band top, the first cell alone gave (+2/0) unsettled at 1.76 eV.", "The level (+2/0) takes more than one electron at once (negative U), and there the charge +1 lies 0.31 eV higher.", "At a charge of +2, it has 4 As at 2.51 Å and 6 Al at 2.97 Å. At a charge of 0, it has 4 As at 2.40 to 2.70 Å and 1 Al at 2.61 Å, and one Al atom has moved 2.1 Å away from it.", "From its element at 0 K, whatever else that would form, it costs 0.49 eV less.", "The following capture's numbers are only for information, and aren't settled, since a carrier has a wide orbital, which so small a cell confines. At a charge of 0 the defect can capture a hole from the valence-band top, which frees 1.44 eV. The atoms then rearrange, by 16.1 amu^½ Å in mass-weighted distance. An atom moves by 1.5 Å or more, even to the nearest copy of the final structure. Any error in HSE06's gap passes into these energies. So this capture's relaxation probably includes a step from one well to another, which one pair of parabolas doesn't describe, and no phonon energy, Huang–Rhys factor, barrier or width is given. This capture is at the level (+1/0), 1.44 eV above the valence-band top and 0.65 eV below the conduction-band bottom. That isn't among the levels above, since the state at a charge of +1 misses being stable by 0.31 eV where it comes nearest. In that state, with one unpaired electron and 32% of the atoms' spin on one Mg, it has 4 Al at 2.66 Å and 6 As at 2.80 to 2.85 Å. The guest has a host atom's site at a charge of 0 but not at +1, so the zero-phonon line and any relaxation energy include that rearrangement, which a capture may not bring about.", "These further numbers aren't settled. At a charge of +1 the search for a trapped electron found one that is bound by 0.40 eV, but only 11% of it lies on its leading atom. The distortion that traps the electron costs 0.16 eV, so that its light would peak at 1.53 eV.", "With the Fermi level less than 0.22 eV above the valence-band top its energy is below zero, so it would form until it had pushed the Fermi level back.", "The chemical potentials rest on energies at 0 K in r²SCAN, by our DFT code, of the elements, the host and any competing phases, each relaxed within its symmetry and searched for lower magnetic states in small cells. Those phases were picked from lists of known and predicted crystals by earlier calculations and learned potentials' estimates, so one may have been missed. Unmeasured cells that seem to be only the host with a little of the guest weren't counted."], "on HSE06": ["Our DFT code then relaxed the perfect cell and three of the defect's structures in HSE06, on the same lattice. The perfect cell's atoms hardly moved. The valence-band top is the perfect cell's highest level, moved by HSE06's step from its k-point to the true top, and the gap of 2.1 eV is HSE06's by our DFT code.", "At each structure's end our DFT code searched for a lower electronic state, with the net spin free. The atoms were held in that search, so it can miss a state that is lower only once they have moved. For the states that count it found none more than 0.03 eV lower.", "With r²SCAN, VASP also relaxed the states that are stable or nearly so in a larger supercell, of 128 atoms whose images lie 16.1 Å apart, and corrected them likewise. That changed their energies by −0.06 eV at +2, −0.09 eV at +1 and −0.09 eV at 0. HSE06 wasn't run in that cell, and its energies at those charges are given the same changes. Any other charge takes the change of the nearest one that was repeated.", "As the Fermi level rises through the gap, the defect's charge goes from +2 to 0. (+2/0) lies 1.72 eV above the valence-band top and 0.37 eV below the conduction-band bottom. It takes more than one electron at once (negative U), and there the charge +1 lies 0.24 eV higher. No negative state was found to be stable in the gap.", "Counting from the valence-band top, the study from r²SCAN's energies, in the same gap, has (+2/0) at 1.75 eV.", "At a charge of +2, it has 4 As at 2.53 Å and 6 Al at 2.96 Å. At a charge of 0, it has 4 As at 2.41 to 2.70 Å and 1 Al at 2.62 Å, and one Al atom has moved 2.1 Å away from it.", "The defect's own relaxation in HSE06 gained 0.01 eV at +2, 0.01 eV at +1 and 0.01 eV at 0.", "The following capture's numbers are only for information, and aren't settled, since one of its two states isn't counted as stable. At a charge of 0 the defect can capture a hole from the valence-band top, which frees 1.48 eV. The atoms then rearrange, by 16.3 amu^½ Å in mass-weighted distance, and give 0.45 eV to phonons, so the emission peaks at 1.03 eV. An atom moves by 1.5 Å or more, even to the nearest copy of the final structure. Any error in HSE06's gap passes into these energies. So this capture's relaxation probably includes a step from one well to another, which one pair of parabolas doesn't describe, and no phonon energy, Huang–Rhys factor, barrier or width is given. This capture is at the level (+1/0), 1.48 eV above the valence-band top and 0.61 eV below the conduction-band bottom. That isn't among the levels above, since the state at a charge of +1 misses being stable by 0.24 eV where it comes nearest. In that state, with one unpaired electron, it has 4 Al at 2.67 Å and 6 As at 2.80 to 2.84 Å. The guest has a host atom's site at a charge of 0 but not at +1, so the zero-phonon line and any relaxation energy include that rearrangement, which a capture may not bring about."], "on DD-RSH-CAM": ["Our DFT code then relaxed the perfect cell and three of the defect's structures in DD-RSH-CAM, on the same lattice. The perfect cell's atoms hardly moved. The valence-band top is the perfect cell's highest level, moved by DD-RSH-CAM's step from its k-point to the true top, and the gap of 2.2 eV is DD-RSH-CAM's by our DFT code. DD-RSH-CAM's share of exact exchange falls from 100% at short range to 12% at long range, which is the inverse of the crystal's electronic permittivity, and is half way between at 0.4 Å.", "At each structure's end our DFT code searched for a lower electronic state, with the net spin free. The atoms were held in that search, so it can miss a state that is lower only once they have moved. For the states that count it found none more than 0.03 eV lower.", "With r²SCAN, VASP also relaxed the states that are stable or nearly so in a larger supercell, of 128 atoms whose images lie 16.1 Å apart, and corrected them likewise. That changed their energies by −0.06 eV at +2, −0.09 eV at +1 and −0.09 eV at 0. DD-RSH-CAM wasn't run in that cell, and its energies at those charges are given the same changes. Any other charge takes the change of the nearest one that was repeated.", "As the Fermi level rises through the gap, the defect's charge goes from +2 to 0. (+2/0) lies 1.78 eV above the valence-band top and 0.45 eV below the conduction-band bottom. It takes more than one electron at once (negative U), and there the charge +1 lies 0.19 eV higher. No negative state was found to be stable in the gap.", "Counting from the valence-band top, the study from r²SCAN's energies, in HSE06's gap of 2.1 eV, has (+2/0) at 1.75 eV. That puts (+2/0) 0.34 eV below HSE06's conduction-band bottom.", "At a charge of +2, it has 4 As at 2.53 Å and 6 Al at 2.96 Å. At a charge of 0, it has 4 As at 2.42 to 2.70 Å and 1 Al at 2.62 Å, and one Al atom has moved 2.1 Å away from it.", "The defect's own relaxation in DD-RSH-CAM gained 0.01 eV at +2, 0.01 eV at +1 and 0.01 eV at 0.", "The following capture's numbers are only for information, and aren't settled, since one of its two states isn't counted as stable. At a charge of 0 the defect can capture a hole from the valence-band top, which frees 1.58 eV. Its luminescence isn't settled, since a carrier has a wide orbital, which in so small a cell gains too much by exchange with itself, so these numbers are only for information. The atoms then rearrange, by 16.3 amu^½ Å in mass-weighted distance, and give 0.49 eV to phonons, so the emission peaks at 1.10 eV. An atom moves by 1.5 Å or more, even to the nearest copy of the final structure. Any error in DD-RSH-CAM's gap passes into these energies. So this capture's relaxation probably includes a step from one well to another, which one pair of parabolas doesn't describe, and no phonon energy, Huang–Rhys factor, barrier or width is given. This capture is at the level (+1/0), 1.58 eV above the valence-band top and 0.65 eV below the conduction-band bottom. That isn't among the levels above, since the state at a charge of +1 misses being stable by 0.19 eV where it comes nearest. In that state, with one unpaired electron, it has 4 Al at 2.67 Å and 6 As at 2.80 to 2.84 Å. The guest has a host atom's site at a charge of 0 but not at +1, so the zero-phonon line and any relaxation energy include that rearrangement, which a capture may not bring about."]}, "run_times": ["HSE06 single point, with a search for lower states, in our DFT code, 2 runs (54 to 55 atoms): 133 to 136 s each on 8 vCPUs (AMD EPYC).", "HSE06 relaxation, with a search for lower states, in our DFT code, 5 runs (54 to 55 atoms): 56 to 401 s each on 8 vCPUs (AMD EPYC, Intel Xeon).", "HSE06 band edges of the host in our DFT code (2 atoms): 4 s on 16 vCPUs (AMD EPYC).", "DD-RSH-CAM single point, with a search for lower states, in our DFT code, 2 runs (54 to 55 atoms): 137 to 224 s each on 8 vCPUs (AMD EPYC).", "DD-RSH-CAM relaxation, with a search for lower states, in our DFT code, 5 runs (54 to 55 atoms): 70 to 1,236 s each on 8 vCPUs (AMD EPYC, Intel Xeon).", "DD-RSH-CAM band edges of the host in our DFT code (2 atoms): 8 s on 16 vCPUs (AMD EPYC).", "HSE06 single point of a reference in our DFT code (2 atoms): 17 s on 8 vCPUs (AMD EPYC).", "r²SCAN single point, with a search for lower states, in our DFT code, 3 runs (54 to 55 atoms): 31 to 104 s each on 8 vCPUs (AMD EPYC, Intel Xeon).", "r²SCAN single point of a reference in our DFT code (2 atoms): 4 s on 8 vCPUs (AMD EPYC)."]}